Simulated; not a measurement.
{"formula": "LiPuO2", "space_group": "P2_1/c", "property": "effective masses", "method": {"name": "r²SCAN without spin–orbit coupling or phonons, as the bare bands' conductivity masses, averaged over each edge's carriers at 300 K", "program": "The DFT code and BoltzTraP2 26.3.1"}, "notes": ["A carrier's mass is the harmonic mean over directions.", "The distance to the next band is the least at one k-point, among the states within 0.1 eV of the edge.", "A density-of-states mass is that of one band with both spins which would hold as many carriers.", "The moments are held in their order, which a real crystal may have lost at 300 K. Another order, even of nearly the same energy, can halve or double a heavy mass.", "Values are capped at 50 mₑ. A heavier mass is only rough, and the interpolation's noise can make it far too light.", "In reality an actinide's 5f bands are much changed by spin–orbit coupling and by correlation, which are left out, so the figures for any edge that is made of them are only a rough guide.", "Coordinates of k are in the reciprocal axes of the conventional cell.", "The remaining notes are on the crystal's structure and ground state.", "A partly filled 5f shell has several states in r²SCAN, and a calculation can end in one that is up to 0.1 eV per atom above the lowest, with another gap and another ranking of the magnetic orders.", "r²SCAN puts the filled 5f levels of plutonium too high and the empty ones too low, so the real gap may be much wider than r²SCAN's, as it was by 1.5 to 2 eV in our tests of three dioxides.", "With spin–orbit coupling a gap in r²SCAN is usually too narrow, so it needn't be nearer the real one than the gap without.", "r²SCAN can choose the wrong magnetic order, or give one to a crystal that really has none."], "caution": "Some of these results are doubtful; see the notes after them.", "structure": {"cell": {"a": 6.497, "b": 6.082, "c": 6.736, "beta": 120.62}, "sites": [["Li", "4e", 0.1833, 0.1675, 0.399], ["Pu", "4e", 0.2766, 0.6377, 0.5418], ["O", "4e", 0.0516, 0.5983, 0.7297], ["O", "4e", 0.4683, 0.1963, 0.1128]], "relaxed_in": "r²SCAN", "starting_structure": "a calculated one from the Alexandria database"}, "values": {"electron_mass_mₑ": 2.8, "electron_masses_by_direction_mₑ": {"at 5° from [10−1]": 1.2, "along b": 6.5, "at 2° from [101]": 8.8}, "electron_density_of_states_mass_mₑ": 2.5, "effective_density_of_conduction_states_at_300_K_per_cm3": 9.7e+19, "conduction_bottom_at": "Γ", "distance_to_the_next_conduction_band_of_its_spin_eV": 0.1, "distance_to_the_conduction_bottom_of_the_other_spin_eV": 0.28, "hole_mass_mₑ": 28, "hole_masses_by_direction_mₑ": {"at 18° from c": 14, "along b": "over 50", "at 18° from the normal to the bc plane": "over 50"}, "hole_density_of_states_mass_mₑ": 17, "effective_density_of_valence_states_at_300_K_per_cm3": 1.8e+21, "valence_top_at": "Γ", "distance_to_the_next_valence_band_of_its_spin_eV": 0.0, "distance_to_the_valence_top_of_the_other_spin_eV": "over 3"}, "ground_state": {"method": "r²SCAN", "program": "dft", "energy_above_hull_meV_per_atom": 39, "magnetic_order": "ferromagnetic"}, "notes_on_the_results": {"notes": ["Holes, whose edge lies at Γ: 14.3 mₑ at 18° from c, 53 along b and 60 at 18° from the normal to the bc plane, with a harmonic mean of 28.5. Their density-of-states mass, that of one band with both spins which would hold as many carriers as all their valleys do, is 17.2 mₑ. At the edge's own wavevector, the next band of its spin lies 0.07 eV lower. Among the states within 0.1 eV of the edge, that vertical distance falls to zero. The other spin's edge lies about 3.38 eV lower.", "HSE06 puts the valence top at zone-boundary point k = (0, 0, 0.5), so the holes' masses may differ from these.", "HSE06 puts the conduction bottom in the other spin, so the electrons' masses may differ from these.", "The gap of these bands, 0.48 eV, is well under HSE06's, 2.24, so their edges may be other states than the real ones, or have other shapes.", "The remaining notes are on the crystal's structure and ground state.", "The ground state's moments on plutonium are the spins alone, without the orbital moments that spin–orbit coupling brings. The real moments on plutonium, and their order, may be quite different, or they may vanish."], "on_the_method": {"known_error": "We have no test on magnets or on bands as narrow as its holes', whose masses depend strongly on the functional, and whose real carriers often hop as small polarons."}}, "run_times": {"this_property": ["r²SCAN single point with band energies, 6 runs (16 atoms, 180 k-points, spin-polarised): from 73 s (bands at 320 k-points) to 3.1 min (bands at 287 k-points) on 16 vCPUs, summing to 11 min.", "BoltzTraP2, band interpolation and Boltzmann transport (16 atoms, 17 bands, 567 irreducible k-points): 8 s on 4 vCPUs (AMD EPYC).", "Together these used 3.0 vCPU-hours."]}}